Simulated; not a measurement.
{"formula": "Ti6O2N", "space_group": "Pnnm", "property": "optical response and colour of a metal", "method": {"name": "r²SCAN", "program": "dft", "known_error": "In our tests on 21 metals, its reflectance near 633 nm missed the measured one by 4 percentage points in the median, but by 19 to 28 in copper, TiN and AuAl₂, and in an earlier test by 38 in VN."}, "notes": ["The spectrum is that of independent particles, without local fields or spin–orbit coupling. The free electrons' damping isn't calculated, but taken as 0.1 eV. The transitions between bands are smeared by 0.1 eV, and their lifetimes, which would smooth peaks and dips, are left out.", "A reflectance is a flat surface's at normal incidence, and the colour is that of its mirror reflection in daylight. They and ε are means over polarisations. The film is free-standing and has that mean ε, and the sunlight is AM1.5G. The sphere is far smaller than the wavelength, and a value for a range is a mean over photon energy. The dip is the lowest clear local minimum from 390 to 750 nm, and its place is only rough.", "The lowest plasmon is taken as the first energy at which ε₁ rises through zero with an ε₂ under 2, or under 5 if that zero is sharp. The strongest peak of energy loss can lie far higher. Over 8 eV ε₁ often grazes zero, so the plasmon can be many eV wide, and another zero could have counted. Its energy hasn't been tested against measurement."], "structure": {"cell": {"a": 4.744, "b": 5.148, "c": 8.933}, "sites": [["Ti", "4g", 0.2611, 0.175, 0], ["Ti", "8h", 0.2471, 0.1628, 0.3327], ["O", "4e", 0, 0, 0.1605], ["N", "2c", 0, 0.5, 0]], "relaxed_in": "r²SCAN", "starting_structure": "a calculated one from the Alexandria database"}, "values": {"unscreened_plasma_energy_of_free_electrons_eV": 2.38, "least_unscreened_plasma_energy_over_polarisations_eV": 1.94, "polarisation_of_plasmon_and_onset": "along a", "lowest_plasmon_eV": 9.66, "interband_onset_eV": null, "reflectance_percent": {"450 nm": 48, "550 nm": 51, "633 nm": 51, "650 nm": 52}, "permittivity_at_633_nm": {"ε1": 4.8, "ε2": 21}, "dip_in_reflectance": {"wavelength_nm": 390, "reflectance_percent": 47}, "interband_ε2": {"0.5 eV": 46, "0.75 eV": 31, "1 eV": 32, "1.25 eV": 28, "1.5 eV": 24, "2 eV": 21, "3 eV": 15, "5 eV": 6.8}, "colour_CIELAB": {"L*": 76, "a*": 0, "b*": 3, "C*": 3}, "sunlight_absorbed_by_an_opaque_piece_percent": 47, "daylight_through_a_10_nm_film_percent": 23, "width_of_hyperbolic_range_eV": 0.0, "absorption_of_a_small_sphere_in_water_um2_per_um3": {"400 to 700 nm": 13, "700 to 1350 nm": 4.7}, "mean_interband_ε2_from_800_to_2500_nm": 31}, "ground_state": {"method": "r²SCAN", "program": "dft", "energy_above_hull_meV_per_atom": 11, "magnetic_order": "none"}, "notes_on_the_results": {"notes": ["The free electrons' plasma energy is 2.38 eV (2.6 along a, 2.5 along b and 1.9 along c). The plasmon is given for light polarised along a, where the crystal conducts best. That polarisation's ε₁ first rises through zero at 0.33 eV, but with an ε₂ of 92 that is too damped to count as a plasmon. The lowest zero that is sharp, or has little loss, is the plasmon at 9.66 eV.", "For light polarised along a, the ε₂ of the transitions between bands is already over 1 at 0.3 eV, the lowest energy that is looked at, so no onset is given. A clear window, in which it stays under 1 just above the plasmon, is looked for only where the plasmon lies under 5 eV.", "At 633 nm, depending on the polarisation, it reflects 50% along a, 52% along b and 51% along c, a contrast of 2 points.", "The absorption of a small sphere of it in water has no strong, clear peak between 0.5 and 5 eV, but rises to 78 μm² per μm³ by 5 eV. The sphere's plasmon needs ε₁ near −3.5 and a small ε₂.", "From 2.84 eV to 3.78 eV, ε₁ is negative for one polarisation and positive for another, and that is the widest of several such stretches. But to count as hyperbolic it has to be larger in size than ε₂ in both, and no such range is 0.05 eV wide. Within that stretch it comes nearest at 3.62 eV, where ε is −1.8 + 13i along a, 1.3 + 15i along b and 2.1 + 16i along c."]}, "run_times": {"this_property": ["r²SCAN single point with independent-particle optics (18 atoms, 280 k-points, 140-point k-mesh for the optics, 222 bands, k·p interpolation between the k-points): 52 s on 16 vCPUs (AMD EPYC)."]}}